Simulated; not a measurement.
{"formula": "Sc2ZnAl3", "space_group": "Pmm2", "property": "orbital make-up of the electronic states", "method": {"name": "r²SCAN, with Löwdin's projections of the states", "program": "our DFT code", "known_error": "In our tests on 61 crystals, our DFT code and VASP agreed within 0.05 eV on a centre and 1 point on a share nine times in ten, but another choice of orbitals often changes a share by 10 to 60% of itself, and typically moves a centre by 0.1 eV, or by 0.3 for an early metal's d and 0.7 for a metal's p."}, "notes": ["Our DFT code projects the states on free atoms' orbitals, made orthogonal by Löwdin's method, and our own script averages over energy, so counts and shares are approximate.", "A shell's centre is the mean energy of the middle 80% of its filled states, over all its element's atoms, and its marks are the means around their 10% and 90% points. Its count includes its share of the bonds, so a formally empty shell has one too.", "In our tests against measurement (in arXiv:1505.05245 and arXiv:2007.11150), r²SCAN put the d states of Zn and Cd 1.6 to 3.2 eV too high.", "Energies are from the Fermi level, and states are counted down to −17 eV. A shell may have gaps between its marks, so its centre is a mean and needn't be a level. Weight in a distant band can pull a mark far out, and the centre too.", "Densities of states are of both spins, and are converged to about 5%, except beside narrow peaks and in dips. Those at the Fermi level are averaged over about 0.1 eV, so beside a steep edge they take in its tail.", "The rest of the states lies in shells that aren't named, such as most elements' outer s, or in no orbital, as between the atoms. Most metals' empty p shells aren't projected on, so their neighbours' counts and shares take in part of that weight.", "The d shell of Sc is wide enough to take in part of the neighbours' states, so its weight in the filled states and at the Fermi level can be too high."], "values": {"filled_shells": {"Sc 3d": {"electrons_per_atom": 2.0, "centre_eV": -1.65, "lower_mark_eV": -5.1, "upper_mark_eV": -0.2}, "Zn 3d": {"electrons_per_atom": 9.9, "centre_eV": -7.56, "lower_mark_eV": -7.8, "upper_mark_eV": -7.3}, "Al 3p": {"electrons_per_atom": 2.5, "centre_eV": -2.98, "lower_mark_eV": -6.7, "upper_mark_eV": -0.8}}, "states_at_the_fermi_level_per_eV_per_atom": 0.41, "mean_states_per_eV_per_atom_in_ranges_from_the_fermi_level": {"−1.5 to 0 eV": 0.49, "−0.3 to 0 eV": 0.48, "0 to 0.3 eV": 0.42, "0 to 1.5 eV": 0.41}, "shares_at_the_fermi_level_percent": {"Sc 3d": 62, "Al 3p": 22, "the rest": 15}, "states_at_the_fermi_level_per_eV_per_atom_of_its_element": {"Sc 3d": 0.77, "Zn 3d": 0.012, "Al 3p": 0.18}}, "structure": {"cell": {"a": 3.198, "b": 4.416, "c": 7.624}, "sites": [["Sc", "1a", 0, 0, 0], ["Sc", "1b", 0, 0.5, 0.4971], ["Zn", "1c", 0.5, 0, 0.667], ["Al", "1c", 0.5, 0, 0.3379], ["Al", "1d", 0.5, 0.5, 0.1648], ["Al", "1d", 0.5, 0.5, 0.8264]], "relaxed_in": "r²SCAN", "starting_structure": "a calculated one from the Alexandria database"}, "ground_state": {"method": "r²SCAN", "program": "our DFT code", "energy_above_hull_meV_per_atom": 11, "magnetic_order": "none"}, "notes_on_the_results": {"notes": ["Within 1.5 eV of the Fermi level the density of states, per eV and atom and averaged over about 0.1 eV, is highest (0.71) at the upper end of that range. Within 1.5 eV of the Fermi level it is lowest (0.32) at +0.65 eV.", "The remaining notes are on the crystal's structure and ground state.", "Another structure of this formula, one built by analogy with a form of Zr₂ZnAl₃, in space group R-3m, lies 10 meV per atom below the crystal."]}, "run_times": {"this_property": ["Our DFT code, r²SCAN single point with density of states (6 atoms, 440 k-points, 2,835-point k-mesh for the density of states): 9 s on 16 vCPUs (AMD EPYC)."]}}